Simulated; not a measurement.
{"formula": "K3SbS4", "space_group": "Cmc2_1", "property": "the optical frequencies, with the atoms that move in each", "method": {"name": "lattice dynamics at Γ, starting from the crystal as relaxed in r²SCAN+D4", "program": "our DFT code", "run_in": "r²SCAN+D4", "as_run": ["Our DFT code calculated the vibrations at Γ from displacements in r²SCAN+D4, for the relaxed crystal."], "in_general": "The harmonic frequencies at the zone centre of the primitive cell are calculated in the ground state's own method and magnetic order, for a metal or an insulator. They leave out the longitudinal shift, anharmonicity and the rest of the zone, so they can't show that a crystal is stable. Against 15 or more crystals' measurements, r²SCAN's and HSE06's highest frequency was typically 2 or 3% off, more if soft. Our DFT code gives the force constants, or VASP the forces on displaced atoms, from which our own scripts take them. The scripts impose the crystal's symmetry and the acoustic sum rule, and find the modes."}, "notes": ["Our DFT code calculated the vibrations at Γ from displacements in r²SCAN+D4, for the relaxed crystal."], "structure": {"cell": {"a": 10.642, "b": 11.292, "c": 7.672}, "sites": [["K", "4a", 0, 0.2005, 0], ["K", "8b", 0.2222, 0.4679, 0.008], ["Sb", "4a", 0, 0.2559, 0.501], ["S", "4a", 0, 0.0711, 0.3586], ["S", "4a", 0, 0.4094, 0.2934], ["S", "8b", 0.1798, 0.2719, 0.6766]], "relaxed_in": "r²SCAN+D4", "starting_structure": "a measured one from the Crystallography Open Database"}, "values": {"lowest_optical_vibration_at_Γ_in_cm⁻¹": 20, "highest_vibration_at_Γ_without_the_longitudinal_shift_in_cm⁻¹": 378}, "notes_on_the_results": {"notes": ["Optical vibrations at Γ in cm⁻¹, each with the element that has the largest share of its kinetic energy: 20 (74% K), 50 (49% K), 56 (81% K), 58 (46% Sb), 61 (43% Sb), 63 (51% K), 64 (82% K), 85 (74% K), 87 (80% K), 87 (59% K), 88 (57% K), 96 (57% K), 104 (83% K), 115 (88% K), 116 (83% K), 128 (52% S), 129 (83% S), 130 (47% S), 137 (68% K), 140 (47% K), 144 (49% K), 146 (58% S), 147 (77% K), 147 (87% K), 151 (60% S), 151 (77% K), 156 (48% K), 177 (94% S), 179 (94% S), 179 (96% S), 180 (99% S), 195 (72% S), 195 (74% S), 195 (74% S), 198 (85% S), 200 (79% S), 201 (80% S), 355 (98% S), 355 (99% S), 363 (78% S), 366 (77% S), 369 (76% S), 372 (73% S), 375 (73% S), 378 (73% S). In a polar crystal these are the transverse frequencies.", "Each element's frequency in cm⁻¹, if one of its atoms moved in every primitive cell, all in step, with the other atoms held, as a root mean square over sites and directions: K 116, Sb 206 and S 231. The root mean square of all the frequencies at Γ, with the three acoustic ones as zero, is 193 cm⁻¹."]}, "run_times": {"this_calculation": ["Our DFT code, r²SCAN+D4 finite-difference Γ-point phonons with their ground state (16 atoms, 32 k-points): 1.7 min on 16 vCPUs (Intel Xeon)."]}}